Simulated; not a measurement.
{"formula": "NaLiTlSb", "space_group": "F-43m", "property": "band gap", "method": {"name": "HSE06, without phonons or spin–orbit coupling, but for the values that name the coupling", "program": "dft", "known_error": "In our tests on 56 compounds of Tl, Pb or Bi, HSE06 without spin–orbit coupling missed the measured gap by 0.5 eV on average, and was usually too wide."}, "notes": ["The change that spin–orbit coupling makes to the gap is from HSE06 made self-consistent with it.", "The gap with the coupling is the one to compare with measurement.", "In our tests on 16 gaps under 4 eV, HSE06 with the coupling was 0.2 eV narrower than measured on average, and it can be 1 eV narrower in an ionic crystal.", "The remaining notes are on the crystal's structure and ground state.", "The ground state's two gaps alone don't show whether spin–orbit coupling has inverted the bands."], "caution": "Some of these results are doubtful; see the notes after them.", "values": {"band_gap_eV": 0.71, "gap_type": "direct", "valence_top_at": "L", "conduction_bottom_at": "L", "least_direct_gap_eV": 0.71, "band_gap_with_spin_orbit_eV": 0.27, "least_direct_gap_with_spin_orbit_eV": 0.27}, "structure": {"cell": {"a": 7.31}, "sites": [["Na", "4a", 0, 0, 0], ["Li", "4b", 0.5, 0.5, 0.5], ["Tl", "4c", 0.25, 0.25, 0.25], ["Sb", "4d", 0.75, 0.75, 0.75]], "relaxed_in": "r²SCAN", "starting_structure": "a calculated one from the Alexandria database"}, "ground_state": {"method": "r²SCAN", "program": "dft", "energy_above_hull_meV_per_atom": 41, "band_gap_eV": 0.7, "band_gap_with_spin_orbit_eV": 0.21, "magnetic_order": "none"}, "notes_on_the_results": {"notes": ["In so narrow a gap the coupling may have inverted the bands, which this calculation doesn't check."]}, "run_times": {"this_property": ["HSE06 single point with band energies (4 atoms, 6×6×6 k-mesh, bands at 2 k-points): 14 s on 16 vCPUs (Intel Xeon).", "HSE06+SOC single point (4 atoms, 6×6×6 k-mesh): 68 s on 16 vCPUs (Intel Xeon).", "HSE06+SOC single point with band energies, 2 runs (4 atoms, 6×6×6 k-mesh, bands at 3 k-points): 49 s to 2.9 min each on 16 vCPUs.", "Together these used 81 vCPU-minutes."]}}